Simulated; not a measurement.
{"formula": "Y2NbRuSi2", "space_group": "P-4m2", "property": "altermagnetism and spin splitting", "method": {"name": "r²SCAN", "program": "dft", "known_error": "Its classing of a given order agreed with a second analysis for all 137 antiferromagnets in our tests, so it is as sure as the calculated order and structure."}, "notes": ["The remaining notes are on the crystal's structure and ground state.", "r²SCAN can give a metal moments that are too large, or that the real one lacks, and can choose the wrong order."], "values": {"is_altermagnet": false, "largest_spin_moment_within_a_sphere_μB": 0.16}, "structure": {"cell": {"a": 3.97, "c": 7.506}, "sites": [["Y", "2g", 0, 0.5, 0.3474], ["Nb", "1a", 0, 0, 0], ["Ru", "1b", 0.5, 0.5, 0], ["Si", "2g", 0, 0.5, 0.7753]], "relaxed_in": "r²SCAN", "starting_structure": "a calculated one from the Open Quantum Materials Database"}, "ground_state": {"method": "r²SCAN", "program": "dft", "energy_above_hull_meV_per_atom": 84, "magnetic_order": "antiferromagnetic"}, "notes_on_the_results": {"notes": ["In the calculated order, spins are parallel out to 5.61 Å, and opposed in all of the Y–Y pairs at 5.92 Å and in none at 6.68 Å. The real crystal's pattern can be another.", "It isn't an altermagnet, since a translation takes one spin's atoms to the other's, which makes the two spins' bands the same at every k-point. None of the orders that were searched is one."]}}